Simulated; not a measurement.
{"formula": "CuS2Br", "space_group": "P2_1/c", "property": "one free layer's structure and bands, and the energy to peel it off the crystal", "method": {"name": "r²SCAN+rVV10, with HSE06 for the gap that is marked so", "program": "dft", "known_error": "In our tests its exfoliation energies lay within the wide scatter of measurements for three crystals and 35% under the one measurement for a fourth, the gaps of 11 monolayers were on average a fifth narrower than tunnelling spectra give on a substrate (which itself narrows them), and the ionisation energies of three dichalcogenides were within 0.15 eV of the usual values on a substrate, so that with the narrow gaps their affinities came out 0.4 to 0.6 eV too large, while wide-gap BN's ionisation energy was 1.5 eV too small. Those tests were all without HSE06."}, "notes": ["X lies along the layer's a, and Y along its b.", "The layer's values leave out spin–orbit coupling.", "The shortest contact between the crystal's layers is S–Br.", "The layer was relaxed with about 14 Å of vacuum between its images, keeping its symmetry, and wasn't tested for distortions or unstable vibrations. Its cell is converged to about 0.3% by its stress, with any steps made between relaxations in fixed cells.", "The space group and the ground state are the bulk crystal's, as are the sizes of the errors in the later notes, though their warnings about the method hold for the layer too.", "The remaining notes are on the crystal's structure and ground state.", "r²SCAN+rVV10 puts Cu's and Ag's filled d levels too high, so such a compound's gap is typically 0.6 to 1.1 eV too narrow, and can close."], "caution": "Some of these results are doubtful; see the notes after them.", "values": {"exfoliation_energy_meV_per_Å2": 15.6, "exfoliation_energy_meV_per_atom": 69, "layer_band_gap_eV": 1.13, "layer_gap_is_direct": null, "layer_least_direct_gap_eV": 1.17, "layer_least_direct_gap_at": "Y", "layer_band_gap_hse06_eV": 1.9, "layer_ionisation_energy_eV": 6.03, "layer_electron_affinity_eV": 4.9, "layer_magnetic_order": "none", "layer_thickness_between_outermost_nuclei_Å": 3.17, "layer_strain_when_freed_percent": {"least": -1.5, "greatest": -0.6}, "layer_spacing_in_the_crystal_Å": 5.22, "shortest_contact_between_layers_Å": 3.68}, "structure": {"free_layer": {"layer_group_in_its_standard_setting": "p2_122", "cell": {"a": 4.666, "b": 7.448, "gamma": 90.0}, "columns": ["element", "x", "y", "height_Å"], "atoms": [["Cu", 0.25, 0.186, 0.0], ["Cu", 0.75, 0.814, 0.0], ["S", 0.0677, 0.6241, -0.867], ["S", 0.9323, 0.3759, -0.867], ["S", 0.4323, 0.6241, 0.867], ["S", 0.5677, 0.3759, 0.867], ["Br", 0.5, 0.0, -1.583], ["Br", 0.0, 0.0, 1.583]], "relaxed_in": "r²SCAN+rVV10"}, "bulk_crystal": {"cell": {"a": 7.493, "b": 4.736, "c": 12.11, "beta": 120.38}, "sites": [["Cu", "4e", 0.1885, 0.2183, 0.2476], ["S", "4e", 0.3096, 0.533, 0.1661], ["S", "4e", 0.4413, 0.5984, 0.8307], ["Br", "4e", 0.1229, 0.0327, 0.8969]], "relaxed_in": "r²SCAN+rVV10", "starting_structure": "a guess, made by putting other elements into another crystal's structure, and relaxing or resizing it with learned potentials"}}, "ground_state": {"method": "r²SCAN+rVV10", "program": "dft", "energy_above_hull_meV_per_atom": 0, "magnetic_order": "none"}, "notes_on_the_results": {"notes": ["The layer's gap comes out indirect, with its valence top at Y and its conduction bottom at Γ, but by under 0.1 eV, too little for the method to settle.", "In HSE06, by the DFT code, at the same positions and without spin–orbit coupling, the layer's gap is 1.90 eV, direct or nearly so. The crystal's gap in HSE06 is 1.70 eV."]}, "run_times": {"this_property": ["r²SCAN+rVV10 single point, 3 runs: from 7 s to 22 s (both of those: 8 atoms, 15 k-points, cell with vacuum) on 4 vCPUs, summing to 49 s.", "r²SCAN+rVV10 single point, 10 runs (16 atoms, 45 k-points): 5 to 18 s each on 16 vCPUs, summing to 88 s.", "r²SCAN+rVV10 relaxation in a fixed cell, 4 runs (8 atoms, 15 k-points, cell with vacuum): from 16 s (6 steps) to 27 s (5 steps) on 4 vCPUs, summing to 93 s.", "r²SCAN+rVV10 single point with band energies (8 atoms, 15 k-points, bands at 43 k-points, cell with vacuum): 14 s on 16 vCPUs (Intel Xeon).", "r²SCAN+rVV10 single point with band energies, 2 runs (8 atoms, 15 k-points, cell with vacuum): 13 s (bands at 16 k-points) and 47 s (bands at 29 k-points) on 4 vCPUs.", "HSE06 single point with band energies (8 atoms, 24 k-points, bands at 4 k-points): 38 s on 32 vCPUs (Intel Xeon).", "HSE06 single point with band energies (16 atoms, 50 k-points, bands at 3 k-points): 62 s on 16 vCPUs (Intel Xeon).", "Together these used 77 vCPU-minutes."]}}